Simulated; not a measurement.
{"formula": "KNdGeS4", "space_group": "P2_1", "property": "surface energy and band edges", "of": {"face": "(1 0 -4)", "termination": "K (out of K2Nd2Ge2), with S at 0.44 Å, half a plane of K2Nd2Ge2 at 2.19 Å, 3 S at 2.41 Å, S at 2.58 Å, 3 S at 4.05 Å, KNd2Ge2 (out of K2Nd2Ge2) at 4.30 Å and 3 S at 4.55 Å beneath it as cut"}, "method": {"name": "r²SCAN+rVV10 on a slab, with HSE06 for the band edges that are marked so", "program": "our DFT code", "known_error": "In our tests on ten faces, ionisation energies were on average 0.4 eV off in HSE06 and 0.8 in r²SCAN, and up to 1.1 and 1.7 too low (MgO), and seven faces' affinities 0.3 and 0.4 eV off on average, and up to 0.9 and 1.2; the surface energy is untested."}, "notes": ["The band edges are the crystal's own, and leave out the face's states in the gap.", "The cut isn't flat, but goes round some atoms.", "The cut breaks 11.9 K–S (3.19 to 3.45 Å) and 2.4 Nd–S (2.92 to 2.95 Å) bonds per nm², for the two new faces together.", "The band edges leave out the 4f levels of Nd, which may really lie in the gap and set the ionisation energy or the affinity.", "The slab is bare and stoichiometric. A learned potential (PET-OMat) chose its cut and starting positions, from which r²SCAN+rVV10 relaxed it, with its middle held. A reconstruction may have been missed.", "The remaining notes are on the crystal's structure and ground state.", "Nd is calculated as trivalent, with its 4f electrons held in the core, so their moment and levels are left out. Its PAW file is pslibrary's, regenerated with an added f projector that was set by agreement with VASP.", "The gap in r²SCAN+rVV10 is usually too narrow, but the 4f levels that are left out, above all Pr's and Tb's, can really lie inside a wide gap, and make the real one narrower still."], "structure": {"cell": {"a": 6.591, "b": 6.696, "c": 8.566, "beta": 107.71}, "sites": [["K", "2a", 0.2331, 0, 0.4353], ["Nd", "2a", 0.2706, 0.0131, 0.9467], ["Ge", "2a", 0.2804, 0.4831, 0.1843], ["S", "2a", 0.0823, 0.4804, 0.3467], ["S", "2a", 0.0818, 0.4322, 0.9273], ["S", "2a", 0.4767, 0.7433, 0.7693], ["S", "2a", 0.4833, 0.7525, 0.2157]], "relaxed_in": "r²SCAN+rVV10", "starting_structure": "a calculated one from the Materials Project", "slab": {"atoms": 112, "thickness_A": 17.1, "surface_cell": {"a": 6.7, "b": 25.12, "gamma": 90.0}}}, "values": {"surface_energy_J_per_m2": 0.38, "ionisation_energy_eV": 4.29, "electron_affinity_eV": 1.59, "ionisation_energy_hse06_eV": 4.63, "electron_affinity_hse06_eV": 1.31, "gap_at_face_eV": 2.45, "empty_surface_states_below_conduction_bottom_eV": 0.24, "tensile_surface_stress_averaged_over_directions_N_per_m": 0.0, "outer_atoms_move_out_from_slab_middle_A": {"K": -0.19}}, "ground_state": {"method": "r²SCAN+rVV10", "program": "our DFT code", "energy_above_hull_meV_per_atom": 0, "magnetic_order_without_4f_moments": "none"}, "run_times": {"this_property": ["The learned potential PET-OMat, first guess at the structure, which DFT may not use (14 atoms): 7 s on 4 vCPUs (AMD EPYC).", "The learned potential PET-OMat, screening and relaxations of candidate slabs, 4 runs (at most 128 atoms): from 40 s (1 face) to 5.1 min (13 faces) on 16 vCPUs (AMD EPYC), summing to 8.6 min.", "Our DFT code, r²SCAN+rVV10 relaxation in a fixed cell, 6 runs (cell with vacuum): from 12 s (28 atoms, 9 k-points, 5 steps) to 55 s (112 atoms, 3 k-points, 5 steps) on 16 vCPUs, summing to 3.2 min.", "Our DFT code, r²SCAN+rVV10 single point, 10 runs: from 7 s (28 atoms, 20 k-points) to 88 s (84 atoms, 4 k-points, cell with vacuum) on 16 vCPUs, summing to 4.8 min.", "Our DFT code, r²SCAN+rVV10 single point, 6 runs: from 18 s (14 atoms, 36 k-points) to 33 s (14 atoms, 40 k-points) on 4 vCPUs (Intel Xeon), summing to 2.7 min.", "Our DFT code, r²SCAN+rVV10 single point with band energies, 3 runs (cell with vacuum): from 22 s (42 atoms, 9 k-points, bands at 14 k-points) to 1.7 min (112 atoms, 3 k-points, bands at 10 k-points) on 16 vCPUs, summing to 3.0 min.", "Our DFT code, r²SCAN+rVV10 single point with band energies (14 atoms, 24 k-points, bands at 1 k-point): 19 s on 4 vCPUs (Intel Xeon).", "Our DFT code, HSE06 single point with band energies (14 atoms, 24 k-points, bands at 4 k-points): 2.3 min on 16 vCPUs (AMD EPYC).", "Our DFT code, HSE06 single point, 2 runs (28 atoms, 4 k-points, cell with vacuum): 3.3 to 5.9 min each on 16 vCPUs (AMD EPYC).", "Our DFT code, HSE06 single point (70 atoms, 2 k-points, cell with vacuum): 73 min on 32 vCPUs (Intel Xeon).", "Together these used 47 vCPU-hours.", "These runs were for 5 cuts of its faces together."]}}